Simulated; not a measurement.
{"formula": "Ca2AsH", "space_group": "P4/nmm", "property": "orbital make-up of the electronic states", "method": {"name": "r²SCAN, with Löwdin's projections of the states", "program": "our DFT code", "known_error": "In our tests on 61 crystals, our DFT code and VASP agreed within 0.05 eV on a centre and 1 point on a share nine times in ten, but another choice of orbitals often changes a share by 10 to 60% of itself, and typically moves a centre by 0.1 eV, or by 0.3 for an early metal's d and 0.7 for a metal's p."}, "notes": ["Our DFT code projects the states on free atoms' orbitals, made orthogonal by Löwdin's method, and our own script averages over energy, so counts and shares are approximate.", "A shell's centre is the mean energy of the middle 80% of its filled states, over all its element's atoms, and its marks are the means around their 10% and 90% points. Its count includes its share of the bonds, so a formally empty shell has one too.", "Energies are from the valence-band top, and states are counted down to −12 eV, or −17 for As 4s and As 4p. A shell may have gaps between its marks, so its centre is a mean and needn't be a level. Weight in a distant band can pull a mark far out, and the centre too.", "The shares of the highest filled and the lowest empty state are means over any states that are degenerate with them. Those within 0.3 eV can differ, since a flatter band nearby can outweigh that state.", "The rest of the states lies in shells that aren't named, such as most elements' outer s, or in no orbital, as between the atoms. Most metals' empty p shells aren't projected on, so their neighbours' counts and shares take in part of that weight.", "The empty d shell of Ca is projected on for the shares, and not for the counts.", "The d shell of Ca is wide enough to take in part of the neighbours' states, so its weight in the filled states can be too high.", "The remaining notes are on the crystal's structure and ground state.", "The gap in r²SCAN is typically 20 to 30% too narrow, by our tests."], "structure": {"origin_choice": 2, "cell": {"a": 4.401, "c": 8.214}, "sites": [["Ca", "2a", 0.75, 0.25, 0], ["Ca", "2c", 0.25, 0.25, 0.359], ["As", "2c", 0.25, 0.25, 0.7239], ["H", "2c", 0.25, 0.25, 0.0885]], "relaxed_in": "r²SCAN", "starting_structure": "a calculated one from the Alexandria database"}, "values": {"filled_shells": {"As 4s": {"electrons_per_atom": 1.8, "centre_eV": -9.59, "lower_mark_eV": -9.8, "upper_mark_eV": -8.8}, "As 4p": {"electrons_per_atom": 5.0, "centre_eV": -1.42, "lower_mark_eV": -2.4, "upper_mark_eV": -0.7}, "H 1s": {"electrons_per_atom": 1.6, "centre_eV": -4.4, "lower_mark_eV": -5.1, "upper_mark_eV": -1.8}}, "shares_within_0.3_eV_of_the_valence_band_top_percent": {"As 4p": 70, "Ca 3d": 15, "H 1s": 13, "the rest": 3}, "shares_within_0.3_eV_of_the_conduction_band_bottom_percent": {"Ca 3d": 78, "As 4p": 6, "the rest": 16}, "shares_of_the_highest_filled_state_percent": {"As 4p": 71, "H 1s": 16, "Ca 3d": 11, "the rest": 2}, "shares_of_the_lowest_empty_state_percent": {"Ca 3d": 77, "As 4p": 7, "the rest": 16}}, "ground_state": {"method": "r²SCAN", "program": "our DFT code", "energy_above_hull_meV_per_atom": 21, "magnetic_order": "none"}, "notes_on_the_results": {"notes": ["The remaining notes are on the crystal's structure and ground state.", "The crystal lies 21 meV per atom above another structure of this formula, one built by analogy with a form of Ti₂AsH, in space group Cmcm."]}, "run_times": {"this_property": ["Our DFT code, r²SCAN single point with density of states, 2 runs (8 atoms, 108 k-points, 1,183-point k-mesh for the density of states): 5 to 16 s each on 16 vCPUs (Intel Xeon).", "Of these, the runs added for the analysis of the shells (methods run: r²SCAN) used 4.3 vCPU-minutes.", "Of these, the runs added for the analysis of the band edges (methods run: r²SCAN) used 80 vCPU-seconds.", "A calculation may also rest on runs that weren't added for it."]}}